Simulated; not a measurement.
{"formula": "La14YMg", "space_group": "Amm2", "property": "orbital make-up of the electronic states", "method": {"name": "r²SCAN, with Löwdin's projections of the states", "program": "our DFT code", "known_error": "In our tests on 61 crystals, our DFT code and VASP agreed within 0.05 eV on a centre and 1 point on a share nine times in ten, but another choice of orbitals often changes a share by 10 to 60% of itself, and typically moves a centre by 0.1 eV, or by 0.3 for an early metal's d and 0.7 for a metal's p."}, "notes": ["Our DFT code projects the states on free atoms' orbitals, made orthogonal by Löwdin's method, and our own script averages over energy, so counts and shares are approximate."], "caution": "Some of these results are doubtful; see the notes after them.", "values": {"filled_shells": null, "shares_at_the_fermi_level_percent": null}, "structure": {"cell": {"a": 11.638, "b": 8.779, "c": 11.343}, "sites": [["La", "2a", 0, 0, 0], ["La", "2a", 0, 0, 0.4065], ["La", "4c", 0.2363, 0, 0.6228], ["La", "4c", 0.2685, 0, 0.2032], ["La", "4d", 0, 0.2211, 0.7017], ["La", "4e", 0.5, 0.2112, 0.6948], ["La", "8f", 0.2552, 0.2127, 0.9154], ["Y", "2b", 0.5, 0, 0.4272], ["Mg", "2b", 0.5, 0, 0.9721]], "relaxed_in": "r²SCAN", "starting_structure": "a calculated one from the Alexandria database"}, "ground_state": {"method": "r²SCAN", "program": "our DFT code", "energy_above_hull_meV_per_atom": 29, "magnetic_order": "ferromagnetic"}, "notes_on_the_results": {"notes": ["A run for this analysis departs from the ground state's: a moment differs by 0.43 μB. So one of the two isn't converged, or they are in different states. For that reason its figures, which follow, don't count as the crystal's values. Filled states per atom, of the shells that this analysis covers, with their centre, and in brackets their mean energies around the 10% and the 90% mark: La 5d, 2.4 electrons at −0.91 eV (−1.74 to −0.23); La 4f, 0.1 electrons at −0.59 eV (−1.34 to −0.10); Y 4d, 1.8 electrons at −0.81 eV (−1.55 to −0.20). Energies are from the Fermi level, and states are counted down to −12 eV, or −17 for La 5d and Y 4d. A shell may have gaps between its marks, and a little weight in a distant band can pull either one far out. The d shells of La and Y are wide enough to take in part of their neighbours' states, so their counts can be too high. The f shell of La is empty in the free atom, so what is counted in it is mixed in from other states, and depends much on the projection.", "A run for this analysis departs from the ground state's: a moment differs by 0.43 μB. So one of the two isn't converged, or they are in different states. For that reason its figures, which follow, don't count as the crystal's values. States at the Fermi level, per eV and per atom of each element: La 5d 1.062, La 4f 0.118 and Y 4d 0.846. So the states there are 76% La 5d, 8% La 4f, 4% Y 4d and 11% in other orbitals. The d shells of La and Y are wide enough to take in part of their neighbours' states, so their shares can be too high. The f shell of La is empty in the free atom, so its share depends much on the projection. All the states, of both spins, per eV and atom: 1.220 at the Fermi level. Below it they average 1.186 over 0.3 eV and 1.501 over 1.5 eV, and above it 1.484 and 1.742. Within 1.5 eV of the Fermi level, and averaged over about 0.1 eV, that density is highest (2.57) at the upper end of that range. It is lowest (1.13) at −0.15 eV.", "The remaining notes are on the crystal's structure and ground state.", "DFT often gives a metal weak moments that the real one lacks, so this one's may not be real."]}, "run_times": {"this_property": ["Our DFT code, r²SCAN single point with density of states, 4 runs (16 atoms, 600-point k-mesh for the density of states, spin-polarised): from 8.7 min (75 k-points) to 20 min (320 k-points) on 16 vCPUs (Intel Xeon), summing to 55 min."]}}